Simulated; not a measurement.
{"material": "amorphous SiO₂/largely crystalline HfO₂ with an oxide layer of 75% Ti and 25% Yb", "family": "dipole layers between amorphous silica and largely crystalline hafnia", "design": {"dopant": "Ti", "codopant": "Yb", "share": 25}, "added_cations_1e14_per_cm2": {"Ti": 5.44, "Yb": 1.81}, "method": "Learned potentials made this structure. NEP89 quenched the two films, and PET-MAD relaxed them, and then, with every mass set to 25 u, melted the middle of the stack at 5000 K, held it at 3200 K for 4.5 ps, cooled it to 1400 K in 9 ps and then to 100 K, and relaxed it. r²SCAN in VASP at 420 eV (PAW, Γ point, dipole correction) then relaxed it for up to 12 steps, towards 0.12 eV/Å. Atoms tagged 0 stayed where the potentials put them, and those tagged 2 moved as one body. A threshold shift is the vacuum step of a blank, which is the same stack with a layer of HfO₂, less this stack's. The learned potential is poor for open 4f shells, so it melted Lu in place of Yb, and only the DFT relaxation tells the two apart. There Yb is trivalent, with its 4f electrons held in the core, so their levels are left out of the gap. Our DFT code has no PAW file of Eu, Gd or Yb with 4f in the core, so VASP calculated these cells. The undoped ones are our DFT code's.", "check_against_measurements": "This method missed its check: for six elements, differences between mean shifts were 0.32 V off, where 0.25 was allowed and predicting no change gives 0.44. That supports a large change's direction, and not its size. The other quantities are unchecked. Measured with Ti alone, in other stacks: about +0.25 V for 1 nm of its oxide (Maeng et al., Applied Physics Letters 96, 082905, 2010). No measured shift was compared for Yb.", "limits": "There is no silicon channel, gate metal or fixed charge, and the layer was put at the interface by hand. The potentials have no explicit long-range electrostatics. PET-MAD's energies favour large dipoles more than r²SCAN's do, so it probably exaggerates differences between layers. The slab's free faces can set its gap. The melt's height is fixed by an assumed volume for each oxide, which the added thickness mostly repeats.", "note": "This is one small glass. Its step scatters from glass to glass by 0.6 to 1.2 V, depending on the layer, so only the mean of many is a prediction. A state's shares are of its weight inside VASP's PAW spheres, and another division would give other shares.", "zero_of_the_shifts": "The blank only adds HfO₂ to HfO₂, which should shift nothing, yet its vacuum step lies 0.26 ± 0.05 V from that of the stack with no layer, for an unknown cause. So the zero of these shifts is unsure by about that much, and those from the blank were mostly more negative than the measured ones. This layer's mean shift is negative from the blank and positive from the stack with no layer, so the calculation doesn't show which way it moves a threshold.", "threshold_shift_of_all_cells_V": {"mean": -0.087, "standard_error": 0.07, "cells": 126, "mean_from_the_stack_with_no_layer": 0.182}, "r2SCAN": {"vacuum_step_hafnia_less_silica_eV": -2.937, "slab_gap_eV": 1.883, "highest_filled_state_shares": {"O": 0.95, "Si": 0.01, "Hf": 0.0, "Yb": 0.02, "Ti": 0.03}, "lowest_empty_state_shares": {"O": 0.09, "Si": 0.0, "Hf": 0.07, "Yb": 0.0, "Ti": 0.84}, "threshold_shift_V": 1.586, "largest_force_left_eV_per_angstrom": 0.282, "dopants": {"Ti": {"effective_coordination_number": 4.49, "oxygen_bond_angstrom": 1.89, "share_of_its_oxygens_on_Si": 0.12, "share_of_its_oxygens_on_Hf": 0.72}, "Yb": {"effective_coordination_number": 4.94, "oxygen_bond_angstrom": 2.174, "share_of_its_oxygens_on_Si": 0.25, "share_of_its_oxygens_on_Hf": 0.58}}, "Si_O_Si_bridges": 45, "oxygens_on_one_Si": 6, "O_O_bonds": 0}, "structure_from_the_learned_potentials": {"cell_angstrom": [10.5, 10.5, 29.0], "elements": "O O O O Si O O Si O Si O Si O O O O O Si Si O O Si Si Si O Si O O O Si O O O Si Si O O O Si O Si O O Si O Si O O Si O O O O O Si O O O O O O Si O Si Si O O O Si O O Si O O Hf O O O O O Hf O Hf Hf O O O Hf Hf O Hf Hf O O Hf Hf O O O O O O O O O Hf O O Hf Hf O O O O O O O Hf O O O Hf Hf Hf O Hf Hf O O O Hf O O O Hf O O O Hf O Hf O Hf O O O Yb O O Ti Yb Ti O O O O O O O Ti O Ti O Ti O O Ti", "tags": "11101010110011101010101001111111010100000111000000000001100111001111000111221212221211212222211111112212122121221211212111211122221221122111212211111111111111111111111", "positions_angstrom": [[2.507, 5.857, 11.556], [7.827, 8.363, 9.786], [9.795, 2.335, 12.172], [5.884, 2.443, 5.633], [0.796, 1.932, 11.717], [0.564, 1.267, 5.548], [7.298, 1.738, 12.342], [8.22, 1.629, 8.433], [8.714, 5.99, 9.541], [3.848, 5.45, 10.674], [4.979, 0.571, 7.398], [3.121, 4.092, 7.816], [7.037, 9.523, 12.156], [0.661, 9.517, 9.852], [1.192, 8.086, 12.057], [8.508, 2.124, 5.393], [9.421, 9.229, 11.751], [9.2, 8.319, 6.01], [1.521, 8.372, 9.106], [8.0, 7.351, 5.404], [5.558, 0.839, 10.012], [5.835, 0.018, 8.651], [8.031, 8.491, 11.4], [1.862, 1.843, 8.91], [3.276, 1.653, 5.764], [4.396, 7.888, 9.143], [8.375, 2.053, 9.96], [3.326, 4.849, 9.238], [10.328, 5.735, 11.673], [1.127, 6.625, 11.294], [8.131, 4.23, 11.478], [1.033, 6.944, 9.702], [7.012, 6.582, 7.681], [8.774, 5.684, 11.154], [3.934, 6.487, 6.302], [3.046, 8.671, 9.496], [9.583, 1.3, 7.63], [5.411, 6.386, 5.608], [4.66, 1.943, 6.582], [0.157, 7.94, 5.361], [6.974, 6.236, 6.08], [0.994, 0.331, 12.121], [3.173, 1.641, 9.858], [8.371, 2.609, 11.483], [1.915, 0.639, 7.818], [9.534, 1.0, 6.026], [1.792, 3.168, 7.948], [2.84, 7.321, 5.443], [8.152, 7.243, 8.641], [7.395, 0.229, 8.245], [2.162, 9.77, 5.557], [4.149, 7.168, 7.744], [7.429, 4.682, 5.761], [3.195, 5.057, 6.528], [1.643, 8.293, 5.94], [5.778, 0.18, 13.996], [4.723, 6.786, 10.274], [9.048, 9.944, 5.759], [7.467, 2.858, 7.675], [8.009, 6.932, 11.906], [4.382, 1.71, 12.34], [7.166, 0.334, 13.174], [4.41, 3.12, 7.672], [1.981, 0.748, 6.173], [4.204, 0.976, 10.919], [0.725, 1.989, 10.056], [5.544, 8.965, 8.874], [1.841, 2.847, 12.48], [7.337, 3.072, 6.067], [9.196, 7.953, 7.613], [1.437, 8.235, 7.537], [0.483, 9.452, 11.478], [5.669, 0.908, 17.95], [0.394, 0.57, 19.413], [2.216, 0.51, 23.211], [0.463, 6.909, 23.636], [5.55, 5.995, 17.835], [2.219, 9.757, 21.627], [7.516, 0.635, 19.695], [5.716, 9.764, 21.624], [9.215, 0.511, 23.209], [5.716, 7.237, 21.824], [9.153, 9.88, 19.426], [5.716, 0.514, 23.208], [7.592, 5.848, 19.498], [2.119, 8.563, 18.198], [5.716, 1.987, 21.818], [7.354, 2.129, 18.224], [7.467, 8.351, 22.107], [7.466, 4.468, 23.58], [5.716, 5.763, 23.212], [0.467, 3.096, 22.109], [3.967, 4.468, 23.584], [0.514, 3.433, 19.93], [7.362, 7.225, 18.076], [2.086, 9.478, 16.196], [3.669, 7.876, 16.249], [3.944, 5.893, 19.778], [2.951, 10.192, 14.618], [5.556, 3.434, 17.955], [0.466, 4.466, 23.581], [9.216, 7.232, 21.815], [2.261, 6.045, 17.853], [7.469, 6.911, 23.634], [7.454, 8.607, 19.919], [7.467, 3.101, 22.107], [2.216, 7.229, 21.821], [8.774, 0.679, 17.536], [3.965, 8.349, 22.111], [9.417, 4.769, 19.55], [7.466, 9.718, 23.582], [0.464, 9.716, 23.578], [7.313, 3.327, 19.936], [2.216, 1.979, 21.82], [3.903, 0.674, 19.788], [4.001, 8.637, 19.923], [3.964, 6.909, 23.639], [5.686, 4.746, 19.536], [9.217, 1.982, 21.82], [7.881, 5.897, 16.62], [3.972, 3.351, 19.946], [2.246, 4.701, 19.488], [3.965, 3.1, 22.109], [3.992, 7.347, 18.278], [5.767, 8.537, 18.016], [2.171, 10.045, 19.566], [2.216, 5.76, 23.213], [5.715, 4.515, 21.626], [3.965, 1.659, 23.635], [3.967, 9.718, 23.584], [3.954, 2.016, 18.293], [7.465, 1.661, 23.633], [9.214, 9.76, 21.624], [2.319, 3.3, 17.952], [5.754, 9.981, 19.495], [9.217, 4.509, 21.623], [0.466, 1.658, 23.639], [5.606, 5.873, 15.045], [1.278, 5.832, 15.953], [0.428, 8.622, 19.968], [9.216, 5.762, 23.207], [0.326, 10.325, 15.953], [0.467, 8.346, 22.106], [2.218, 4.508, 21.628], [4.648, 3.419, 15.324], [10.196, 4.997, 15.123], [3.683, 3.46, 13.195], [10.229, 5.529, 17.658], [4.432, 8.141, 13.494], [9.393, 0.841, 15.705], [0.501, 2.135, 17.956], [0.518, 7.354, 18.423], [3.832, 9.999, 11.528], [10.11, 2.463, 15.962], [9.116, 3.363, 18.123], [0.86, 7.694, 16.236], [4.619, 4.501, 11.676], [2.756, 5.689, 14.637], [9.272, 8.179, 18.12], [4.186, 6.905, 14.736], [0.559, 6.059, 19.843], [5.84, 4.364, 16.128], [2.493, 0.589, 17.616], [9.017, 4.479, 16.37], [7.432, 3.296, 16.19], [8.357, 0.329, 14.296], [4.232, 9.985, 13.316]]}, "structure_after_r2SCAN": {"cell_angstrom": [10.5, 10.5, 29.0], "elements": "O O O O Si O O Si O Si O Si O O O O O Si Si O O Si Si Si O Si O O O Si O O O Si Si O O O Si O Si O O Si O Si O O Si O O O O O Si O O O O O O Si O Si Si O O O Si O O Si O O Hf O O O O O Hf O Hf Hf O O O Hf Hf O Hf Hf O O Hf Hf O O O O O O O O O Hf O O Hf Hf O O O O O O O Hf O O O Hf Hf Hf O Hf Hf O O O Hf O O O Hf O O O Hf O Hf O Hf O O O Yb O O Ti Yb Ti O O O O O O O Ti O Ti O Ti O O Ti", "tags": "11101010110011101010101001111111010100000111000000000001100111001111000111221212221211212222211111112212122121221211212111211122221221122111212211111111111111111111111", "positions_angstrom": [[2.461, 5.922, 11.475], [7.75, 8.356, 9.747], [9.759, 2.349, 12.177], [5.884, 2.443, 5.633], [0.743, 1.889, 11.709], [0.564, 1.267, 5.548], [7.27, 1.728, 12.33], [8.22, 1.629, 8.433], [8.681, 5.988, 9.56], [3.822, 5.46, 10.657], [4.979, 0.571, 7.398], [3.121, 4.092, 7.816], [6.86, 9.506, 12.02], [0.613, 9.509, 9.839], [1.063, 8.062, 12.043], [8.508, 2.124, 5.393], [9.299, 9.246, 11.701], [9.2, 8.319, 6.01], [1.444, 8.332, 9.1], [8.0, 7.351, 5.404], [5.597, 0.916, 9.973], [5.835, 0.018, 8.651], [7.93, 8.475, 11.346], [1.862, 1.843, 8.91], [3.276, 1.653, 5.764], [4.364, 7.856, 9.159], [8.384, 2.057, 9.963], [3.308, 4.845, 9.241], [10.268, 5.698, 11.682], [1.035, 6.611, 11.249], [8.06, 4.226, 11.505], [0.845, 6.933, 9.671], [7.012, 6.582, 7.681], [8.713, 5.674, 11.162], [3.934, 6.487, 6.302], [2.958, 8.491, 9.582], [9.583, 1.3, 7.63], [5.411, 6.386, 5.608], [4.66, 1.943, 6.582], [0.157, 7.94, 5.361], [6.974, 6.236, 6.08], [0.874, 0.295, 12.139], [3.184, 1.71, 9.844], [8.337, 2.614, 11.471], [1.915, 0.639, 7.818], [9.534, 1.0, 6.026], [1.792, 3.168, 7.948], [2.84, 7.321, 5.443], [8.152, 7.243, 8.641], [7.395, 0.229, 8.245], [2.162, 9.77, 5.557], [4.149, 7.168, 7.744], [7.429, 4.682, 5.761], [3.195, 5.057, 6.528], [1.643, 8.293, 5.94], [5.762, 0.106, 13.972], [4.768, 6.747, 10.266], [9.048, 9.944, 5.759], [7.467, 2.858, 7.675], [7.945, 6.934, 11.905], [4.431, 1.638, 12.304], [7.08, 0.286, 13.056], [4.41, 3.12, 7.672], [1.981, 0.748, 6.173], [4.231, 1.01, 10.842], [0.72, 1.946, 10.06], [5.45, 9.003, 8.937], [1.821, 2.761, 12.478], [7.337, 3.072, 6.067], [9.196, 7.953, 7.613], [1.437, 8.235, 7.537], [0.373, 9.433, 11.45], [5.724, 0.637, 17.484], [0.435, 0.273, 18.943], [2.242, 0.242, 22.704], [0.49, 6.641, 23.128], [5.549, 5.695, 17.341], [2.245, 9.489, 21.119], [7.546, 0.35, 19.233], [5.743, 9.496, 21.116], [9.241, 0.244, 22.702], [5.742, 6.969, 21.317], [9.185, 9.605, 18.935], [5.742, 0.246, 22.7], [7.612, 5.582, 19.004], [2.17, 8.294, 17.747], [5.742, 1.719, 21.31], [7.401, 1.848, 17.802], [7.493, 8.083, 21.6], [7.493, 4.201, 23.073], [5.742, 5.496, 22.704], [0.494, 2.829, 21.602], [3.993, 4.2, 23.076], [0.536, 3.164, 19.44], [7.39, 6.946, 17.578], [2.11, 9.189, 15.777], [3.701, 7.568, 15.789], [3.968, 5.629, 19.286], [2.962, 9.93, 14.244], [5.689, 3.15, 17.593], [0.492, 4.199, 23.073], [9.243, 6.964, 21.307], [2.257, 5.791, 17.395], [7.495, 6.643, 23.126], [7.484, 8.339, 19.432], [7.493, 2.833, 21.599], [2.242, 6.962, 21.313], [8.853, 0.43, 17.124], [3.991, 8.081, 21.603], [9.426, 4.489, 19.056], [7.493, 9.451, 23.074], [0.491, 9.448, 23.07], [7.382, 3.071, 19.496], [2.242, 1.712, 21.312], [3.951, 0.432, 19.278], [4.03, 8.383, 19.434], [3.99, 6.642, 23.132], [5.724, 4.494, 19.076], [9.243, 1.715, 21.312], [7.862, 5.558, 16.203], [4.002, 3.093, 19.454], [2.274, 4.435, 18.998], [3.992, 2.832, 21.601], [4.008, 7.068, 17.792], [5.79, 8.236, 17.552], [2.239, 9.806, 19.073], [2.242, 5.492, 22.705], [5.742, 4.247, 21.118], [3.992, 1.392, 23.128], [3.994, 9.45, 23.077], [4.018, 1.786, 17.757], [7.491, 1.393, 23.125], [9.24, 9.492, 21.116], [2.357, 3.036, 17.497], [5.779, 9.712, 18.994], [9.243, 4.241, 21.115], [0.492, 1.39, 23.131], [5.602, 5.51, 14.573], [1.229, 5.564, 15.507], [0.449, 8.347, 19.481], [9.242, 5.495, 22.699], [0.396, 10.108, 15.61], [0.493, 8.078, 21.599], [2.244, 4.241, 21.12], [4.529, 3.126, 15.3], [10.157, 4.784, 14.622], [3.645, 3.372, 13.158], [10.277, 5.18, 17.16], [4.538, 7.933, 13.149], [9.477, 0.626, 15.308], [0.552, 1.866, 17.522], [0.549, 7.092, 17.958], [3.843, 9.992, 11.332], [10.169, 2.28, 15.551], [9.118, 3.072, 17.67], [0.867, 7.432, 15.813], [4.549, 4.529, 11.722], [2.751, 5.356, 14.276], [9.278, 7.887, 17.644], [4.2, 6.596, 14.255], [0.556, 5.779, 19.355], [5.895, 4.128, 15.786], [2.548, 0.32, 17.16], [9.041, 4.144, 15.872], [7.437, 2.976, 15.728], [8.356, 0.054, 14.034], [4.345, 9.804, 13.068]]}, "run_times": ["melt and quench of 2 cells with the learned potential PET-MAD, 64 runs (167 atoms): 2,597 to 5,814 s each on 4 vCPUs (AMD EPYC, Intel Xeon).", "r²SCAN relaxation in VASP, 128 runs (167 atoms): 1,083 to 16,173 s each on 16 vCPUs (AMD EPYC, Intel Xeon).", "HSE06 single point in VASP, 4 runs (167 atoms): 1,856 to 2,210 s each on 16 vCPUs (AMD EPYC, Intel Xeon)."]}